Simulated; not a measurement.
{"formula": "Y2Zr2O5Se2", "space_group": "I4/mmm", "property": "phonon spectrum", "method": {"name": "harmonic phonons by finite displacements in r²SCAN", "program": "Our DFT code for the forces and phonopy 4.13 for the interpolation, with our own scripts for the force constants and sums", "known_error": "In our tests of r²SCAN, 11 of 136 crystals with a measured structure had an imaginary mode, and in 7 crystals whose lowest mode was at 20i to 73i cm⁻¹, VASP's lay within 9 cm⁻¹ of it."}, "notes": ["The force constants are from frozen waves at 4 distinct wavevectors, on a superlattice that is at least 7 Å across.", "The LO–TO splitting is from Born charges and ε∞ found by perturbation theory in our DFT code with r²SCAN.", "The optical frequencies at Γ are without the shift of the longitudinal modes.", "The zone's boundary is listed only where a wave doubles the cell.", "The dispersion's lines are in the reciprocal axes of the conventional cell, and run from Γ up to the wave that doubles the primitive cell. A point with * is interpolated, which is least sure for the lowest branches, and can make a real mode imaginary. At ζ = 0 the longitudinal modes have their shift for that direction. On a superlattice under 10 Å across, a low mode with * can be off by half or more, as one was in our test of HfVGe.", "A negative frequency is an imaginary one.", "Wavevectors q are in the reciprocal axes of the conventional cell.", "The remaining notes are on the crystal's structure and ground state.", "The gap in r²SCAN is typically 20 to 30% too narrow, by our tests."], "caution": "Some of these results are doubtful; see the notes after them.", "values": {"has_imaginary_modes": true, "most_imaginary_frequency_cm-1": -48, "most_imaginary_at": "q = (1/2, 1/2, 0)", "highest_frequency_cm-1": 940, "optical_frequencies_at_gamma_cm-1": [59, 59, 109, 109, 126, 127, 127, 148, 161, 161, 173, 173, 174, 174, 196, 197, 245, 245, 249, 249, 283, 300, 303, 409, 521, 563, 563, 564, 564, 825], "highest_longitudinal_frequency_at_gamma_cm-1": 940, "frequencies_at_zone_boundary_cm-1": {"q = (1/2, 1/2, 0)": [-48, -48, 107, 110, 117, 118, 130, 130, 132, 141, 141, 154, 161, 170, 170, 176, 183, 275, 275, 300, 311, 311, 344, 344, 344, 344, 442, 444, 543, 546, 647, 789, 836], "q = (0, 0, 1)": [26, 26, 49, 49, 67, 87, 116, 116, 121, 121, 163, 163, 170, 170, 173, 175, 175, 201, 218, 245, 245, 249, 249, 284, 300, 303, 495, 521, 563, 563, 564, 564, 940], "q = (1/2, 0, 1/2)": [94, 106, 106, 112, 123, 127, 128, 131, 132, 138, 142, 151, 161, 173, 181, 201, 212, 240, 259, 269, 308, 309, 318, 335, 362, 388, 396, 398, 546, 546, 625, 733, 819]}, "dispersion_cm-1": {"(ζ, 0, 0)": {"ζ = 0": [0, 0, 0, 59, 59, 109, 109, 126, 127, 127, 148, 161, 170, 173, 173, 174, 184, 196, 197, 245, 245, 249, 283, 300, 303, 344, 409, 521, 563, 564, 564, 667, 825], "ζ = 1/12*": [-19, 27, 49, 65, 73, 105, 111, 128, 135, 136, 148, 160, 170, 171, 173, 175, 182, 193, 204, 249, 252, 259, 281, 300, 304, 347, 406, 509, 562, 563, 567, 673, 824], "ζ = 1/2*": [94, 105, 107, 112, 125, 125, 128, 131, 132, 138, 142, 152, 161, 172, 181, 201, 212, 240, 259, 269, 308, 309, 318, 335, 362, 388, 396, 398, 546, 547, 625, 733, 819], "ζ = 1": [26, 26, 49, 49, 67, 87, 116, 116, 121, 121, 163, 163, 170, 170, 173, 175, 175, 201, 218, 245, 245, 249, 249, 284, 300, 303, 495, 521, 563, 563, 564, 564, 940]}, "(ζ, ζ, 0)": {"ζ = 0": [0, 0, 0, 59, 59, 109, 109, 126, 127, 127, 148, 161, 170, 173, 173, 174, 184, 196, 197, 245, 245, 249, 283, 300, 303, 344, 409, 521, 563, 564, 564, 667, 825], "ζ = 1/4*": [63, 90, 92, 113, 113, 134, 138, 142, 148, 158, 165, 166, 169, 170, 178, 182, 196, 232, 250, 255, 267, 277, 309, 316, 364, 394, 406, 411, 551, 554, 615, 732, 821], "ζ = 1/2": [-48, -48, 107, 110, 117, 118, 130, 130, 132, 141, 141, 154, 161, 170, 170, 176, 183, 275, 275, 300, 311, 311, 344, 344, 344, 344, 442, 444, 543, 546, 647, 789, 836]}, "(0, 0, ζ)": {"ζ = 0": [0, 0, 0, 59, 59, 109, 109, 126, 127, 127, 160, 161, 161, 173, 173, 174, 174, 197, 225, 245, 245, 249, 249, 283, 300, 303, 495, 521, 563, 563, 564, 564, 940], "ζ = 1/2*": [17, 17, 39, 54, 54, 110, 112, 112, 125, 125, 162, 162, 168, 171, 171, 175, 175, 198, 222, 245, 245, 249, 249, 283, 300, 303, 495, 521, 563, 563, 564, 564, 940], "ζ = 1": [26, 26, 49, 49, 67, 87, 116, 116, 121, 121, 163, 163, 170, 170, 173, 175, 175, 201, 218, 245, 245, 249, 249, 284, 300, 303, 495, 521, 563, 563, 564, 564, 940]}}, "density_of_states": {"bin_width_cm-1": 50, "percent_of_modes": [1, 7, 22, 21, 6, 9, 9, 5, 4, 0, 3, 4, 2, 0, 2, 1, 3, 0, 0], "percent_imaginary": 0.2}, "mean_frequency_cm-1": null, "zero_point_energy_meV_per_atom": null, "vibrational_entropy_J_per_K_mol_atoms": null, "isochoric_heat_capacity_J_per_K_mol_atoms": null}, "structure": {"cell": {"a": 3.957, "c": 24.482}, "sites": [["Y", "4e", 0, 0, 0.3334], ["Zr", "4e", 0, 0, 0.08], ["O", "2a", 0, 0, 0], ["O", "8g", 0, 0.5, 0.1044], ["Se", "4e", 0, 0, 0.2069]], "relaxed_in": "r²SCAN", "starting_structure": "a calculated one from the Alexandria database"}, "ground_state": {"method": "r²SCAN", "program": "our DFT code", "energy_above_hull_meV_per_atom": 43, "magnetic_order": "none"}, "notes_on_the_results": {"notes": ["There are imaginary modes at 1 of the 4 wavevectors that were calculated. The lowest calculated mode is 48i cm⁻¹ at q = (1/2, 1/2, 0). It has 100% of its kinetic energy on O, and moves the atoms mostly perpendicular to c. O moves furthest. So the crystal would distort at 0 K, unless zero-point motion prevents it. Heat can make such a structure stable, which harmonic phonons can't show.", "The sums over the modes don't count as values, since they need every mode to be real. With every imaginary mode, which is 0.2% of all, taken as a real one of the same size, the sums over the zone give a mean frequency of 277 cm⁻¹, a zero-point energy of 51.5 meV per atom, and at 298 K an entropy of 25.4 and a heat capacity of 20.9 J/(K·mol of atoms). The lowest gap in the spectrum runs from 521 to 543 cm⁻¹."]}, "run_times": {"this_property": ["Our DFT code, r²SCAN single point (11 atoms, 200 k-points): 15 s on 4 vCPUs (AMD EPYC).", "Our DFT code, r²SCAN single point, 33 runs: from 9 s to 33 s (both of those: 11 atoms, 200 k-points) on 16 vCPUs (AMD EPYC), summing to 12 min.", "Our DFT code, r²SCAN DFPT permittivity and Born charges with their ground state (11 atoms, 100 k-points, further k-points of its own for the field's response): 17 s on 16 vCPUs (AMD EPYC).", "phonopy, phonon spectrum and thermal properties from given force constants (11 atoms): 4 s on 4 vCPUs (AMD EPYC).", "phonopy, phonon density of states from given force constants (11 atoms): 3 s on 4 vCPUs (AMD EPYC).", "phonopy, phonon dispersion from given force constants (11 atoms): 2 s on 4 vCPUs (AMD EPYC).", "Together these used 3.4 vCPU-hours."]}}